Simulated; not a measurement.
{"formula": "Zn2In2S5", "space_group": "R3m", "property": "the band gap as a Kohn–Sham gap plus an explicit derivative discontinuity", "method": {"name": "the GLLB-SC potential, starting from the crystal as relaxed in r²SCAN+rVV10", "program": "GPAW 26.7.0", "run_in": "GLLB-SC", "in_general": "Kuisma and colleagues' potential (2010) models exact exchange, and jumps when an electron is added. It runs self-consistently on the ground state's structure, in any antiferromagnetic order, without spin–orbit coupling. Against measured gaps (Tran and Blaha's list, 2017), at measured cells, ours err by 0.35 eV without bias for 29 common s–p semiconductors. They average 0.8 eV too high for 19 wide-gap insulators, and 0.9 too low for four copper(I) compounds. GPAW gives the levels and the discontinuity, and our own scripts find the band edges. Any check in JDFTx uses pseudopotentials from an atomic solver of our own, since it can't read GPAW's files."}, "structure": {"cell": {"a": 3.864, "c": 45.492}, "sites": [["Zn", "3a", 0, 0, 0], ["Zn", "3a", 0, 0, 0.1691], ["In", "3a", 0, 0, 0.407], ["In", "3a", 0, 0, 0.585], ["S", "3a", 0, 0, 0.0961], ["S", "3a", 0, 0, 0.2233], ["S", "3a", 0, 0, 0.3522], ["S", "3a", 0, 0, 0.4886], ["S", "3a", 0, 0, 0.951]], "relaxed_in": "r²SCAN+rVV10", "starting_structure": "a calculated one from the Materials Project"}, "values": {"band_gap_in_GLLB-SC_in_eV": 0.84, "excess_of_the_least_direct_gap_over_the_band_gap_in_GLLB-SC_in_eV": 0}, "notes_on_the_results": {"notes": ["Band gap in GLLB-SC, by GPAW, on the structure that r²SCAN+rVV10 gave: 0.84 eV, direct, at Γ.", "The Kohn–Sham levels lie 0.61 eV apart, and the derivative discontinuity raises the empty ones by 0.23 eV.", "Band gap in r²SCAN+rVV10 itself, by our DFT code in the ground state: 0.37 eV, direct, at Γ."]}, "run_times": {"this_calculation": ["GPAW, GLLB-SC ground state and band-edge search (9 atoms, 121 k-points): 14 min on 32 vCPUs (Intel Xeon)."]}}